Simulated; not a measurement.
{"formula": "CaLaPt2Zn2", "space_group": "P-3m1", "property": "relaxed structure and formation energy", "method": {"name": "r²SCAN", "program": "our DFT code", "known_error": "On alloys and other crystals with few anions or none in our tests, it missed measured formation enthalpies by 0.05 eV per atom and volumes by 1.5% on average. Its competing phases and elements may have used any of our builds. Put on one zero, their energies agreed within 0.13 meV per atom in nine of ten, but about one magnetic run in fifty ended in another state."}, "notes": ["A learned potential took the relaxation's first steps, and DFT finished it. No distortion of lower symmetry was looked for, except any that an order of spins or orbitals brings, so the crystal may be unstable against one.", "The values with spin–orbit coupling rest on a further run, with no atom moved. All the others leave it out. In our tests on six compounds, our DFT code and VASP differed by 0.01 eV per atom on average in the coupling's effect on the formation energy.", "The hull is built from a list of measured and predicted phases of these elements, in the same method. Most of those were relaxed by a learned potential and then loosely by DFT, which in a few left the potential's cell as it was.", "In our tests the cohesive energies of 22 transition metals missed by 0.4 eV per atom on average, and a compound carries its elements' errors in proportion.", "The states at the Fermi level are averaged over about 0.1 eV.", "Our list of phases has no other structure of this formula, so none was compared."], "structure": {"cell": {"a": 4.404, "c": 7.669}, "sites": [["Ca", "1a", 0, 0, 0], ["La", "1b", 0, 0, 0.5], ["Pt", "2d", "1/3", "2/3", 0.2515], ["Zn", "2d", "1/3", "2/3", 0.7696]], "relaxed_in": "r²SCAN", "before_relaxation": {"source": "a calculated one from the Alexandria database", "space_group": "P-3m1", "cell": {"a": 4.464, "c": 7.548}, "sites": [["Ca", "1a", 0, 0, 0], ["La", "1b", 0, 0, 0.5], ["Pt", "2d", "1/3", "2/3", 0.2513], ["Zn", "2d", "1/3", "2/3", 0.7698]]}}, "values": {"formation_energy_eV_per_atom": -0.883, "energy_above_hull_meV_per_atom": 34, "cohesive_energy_eV_per_atom": 4.27, "band_gap_eV": 0.0, "states_at_fermi_level_per_eV_per_atom": 0.62, "unenhanced_sommerfeld_coefficient_mJ_per_K2_per_mol_of_atoms": 1.45, "density_g_per_cm3": 9.02, "volume_Å3_per_atom": 21.47, "magnetic_order": "none", "formation_energy_with_spin_orbit_eV_per_atom": -0.862, "band_gap_with_spin_orbit_eV": 0.0, "states_at_fermi_level_with_spin_orbit_per_eV_per_atom": 0.54, "dimensions_of_bonding": 3, "is_polar": false, "nearest_neighbours_Å": {"Pt–Zn": 2.55, "Ca–Zn": 3.1, "La–Pt": 3.18}, "neighbours": {"Ca": "6 Zn at 3.10 Å and 6 Pt at 3.19 Å", "La": "6 Pt at 3.18 Å and 6 Zn at 3.28 Å", "Pt": "3 Zn at 2.55 Å, 3 La at 3.18 Å and 3 Ca at 3.19 Å", "Zn": "3 Pt at 2.55 Å, 3 Ca at 3.10 Å and 3 La at 3.28 Å"}, "shortest_distances_of_other_pairs_Å": {"Ca–La": 3.83}, "lowest_mixture_of_other_formulas": [{"formula": "CaPtZn", "space_group": "Pnma", "share_of_atoms": 0.5, "formation_energy_eV_per_atom": -0.862, "structure_is_by_analogy": true}, {"formula": "LaPtZn", "space_group": "Pnma", "share_of_atoms": 0.5, "formation_energy_eV_per_atom": -0.972, "structure_is_by_analogy": true}], "energy_above_that_mixture_meV_per_atom": 34}, "notes_on_the_results": {"notes": ["The formation energy is relative to fcc Ca, double hcp La, fcc Pt and hcp Zn.", "No lower state came from starting with parallel spins."]}, "run_times": {"relaxation_and_ground_state": ["The learned potential PET-MAD, first guess at the structure, which DFT may not use (6 atoms): 14 s on 4 vCPUs (AMD EPYC).", "Our DFT code, r²SCAN single point, 5 runs (6 atoms): from 7 s (288 k-points, light settings) to 16 s (847 k-points) on 4 vCPUs (AMD EPYC), summing to 55 s.", "Our DFT code, r²SCAN relaxation (6 atoms, 375 k-points, 6 steps): 21 s on 4 vCPUs (AMD EPYC).", "Our DFT code, r²SCAN single point with band energies (6 atoms, 375 k-points, bands at 202 k-points): 18 s on 4 vCPUs (AMD EPYC).", "Our DFT code, r²SCAN single point with density of states (6 atoms, 196 k-points, 1,568-point k-mesh for the density of states): 14 s on 4 vCPUs (AMD EPYC).", "Our DFT code, r²SCAN+SOC single point with density of states (6 atoms, 196 k-points, 1,568-point k-mesh for the density of states): 14 s on 16 vCPUs (AMD EPYC).", "Together these used 12 vCPU-minutes."]}}